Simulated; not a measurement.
{"formula": "LiPb2MnO6", "space_group": "R3", "property": "magnetic ordering temperature, exchange couplings and magnons", "method": {"name": "r²SCAN linear response, with a classical Monte Carlo", "program": "The DFT code and UppASD 6.0.2"}, "notes": ["The spins are turned slightly, with all the electrons free to relax, and the energy is mapped on E = −Σ J e·e over pairs of unit vectors, so a positive J favours parallel spins.", "The Curie–Weiss temperature is much rougher than an ordering temperature, and can have the wrong sign where couplings compete.", "A coupling's neighbours are the number of such pairs that an atom of its first site has, on average.", "An element's sites are numbered as they come in the structure.", "The values leave out spin–orbit coupling.", "The remaining notes are on the crystal's structure and ground state.", "Without a U, r²SCAN can turn an insulating oxide or halide with moments into a metal.", "r²SCAN can give a metal moments that are too large, or that the real one lacks, and can choose the wrong order."], "caution": "Some of these results are doubtful; see the notes after them.", "structure": {"cell": {"a": 5.366, "c": 14.303}, "sites": [["Li", "3a", 0, 0, 0], ["Pb", "3a", 0, 0, 0.2272], ["Pb", "3a", 0, 0, 0.7415], ["Mn", "3a", 0, 0, 0.5257], ["O", "9b", 0.0251, 0.2948, 0.6104], ["O", "9b", 0.0823, 0.7357, 0.1224]], "relaxed_in": "r²SCAN", "starting_structure": "a calculated one from the Alexandria database"}, "values": {"curie_temperature_K": 230, "mean_field_temperature_K": 311, "curie_weiss_temperature_K": 311, "model_keeps_the_order": true, "magnon_bandwidth_meV": 105, "spin_wave_stiffness_meV_Å2": 336, "exchange_stiffness_pJ_per_m": 2.5, "mean_spins_with_what_they_induce_μB": {"Mn": 2.19}, "chief_couplings": [{"pair": "Mn–Mn", "distance_Å": 5.37, "neighbours": 6, "J_meV": 10.7}, {"pair": "Mn–Mn", "distance_Å": 5.69, "neighbours": 6, "J_meV": 3.8}, {"pair": "Mn–Mn", "distance_Å": 7.82, "neighbours": 6, "J_meV": -1.0}, {"pair": "Mn–Mn", "distance_Å": 9.29, "neighbours": 6, "J_meV": 0.45}, {"pair": "Mn–Mn", "distance_Å": 9.48, "neighbours": 12, "J_meV": -0.6}, {"pair": "Mn–Mn", "distance_Å": 10.73, "neighbours": 6, "J_meV": 0.47}]}, "ground_state": {"method": "r²SCAN", "program": "dft", "energy_above_hull_meV_per_atom": 64, "magnetic_order": "ferromagnetic"}, "notes_on_the_results": {"notes": ["An oxide or a halide without a gap is often a false metal, whose couplings can be far from the real crystal's.", "In this calculation it is a metal. The moment on Pb2 (0.15 μB) counts as induced, and not as a spin. Induced moments are by Hirshfeld's partitioning.", "All of one atom's couplings add up to: Mn +80.5 meV. The model fades them out between 12 and 24 Å, and each sum is of the faded ones, though the chief couplings are given whole.", "In the model this order is stable against every small turn, so no spiral, canting or other order lies lower.", "The magnons are from linear spin-wave theory without anisotropy. Their stiffness is the geometric mean of three principal values that run from 190 to 440 meV Å². The higher magnons would be broadened by the electrons' spin flips.", "The response is on a k-mesh of 729 points, with a smearing of 0.1 eV.", "A metal's distant couplings converge slowly. In our test on 142 metals of up to 16 atoms, by the force theorem, a k-mesh 1.5 times as fine, with the couplings faded out by 36 Å, changed the mean-field temperature by a median 1%. It changed those stiffnesses and magnon speeds that we would give as values by a median 3%, and one in ten by over 14%, and it reversed the order's stability against small turns in 9 of the metals."]}, "run_times": {"this_property": ["r²SCAN single point (10 atoms, 5×5×5 k-mesh, spin-polarised, light settings): 17 s on 4 vCPUs (Intel Xeon).", "r²SCAN single point with exchange couplings (10 atoms, 9×9×9 k-mesh, spin-polarised): 5.2 min on 8 vCPUs (Intel Xeon).", "UppASD, classical Heisenberg Monte Carlo temperature scan with the model's ground state and spin waves (1 spin and 238 couplings per cell, supercells of some thousands of spins): 3.6 min on 2 vCPUs (AMD EPYC).", "Together these used 50 vCPU-minutes."]}}